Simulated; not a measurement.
{"formula": "SrNb2O6", "space_group": "P2_1/c", "property": "Bader charges", "method": {"name": "r²SCAN, with Bader's analysis of the density", "program": "our DFT code", "known_error": "In our tests on over 100 crystals, our DFT code's and VASP's mean charges of an element differed by 0.01 e in the median, and by about 0.3 e at most, in perchlorates, where our DFT code's match a calculation with all the electrons."}, "notes": ["Sites are numbered by element in the order of the structure's list, and are given only where an element's atoms differ by 0.05 e or more.", "A Bader charge is not an oxidation state: in a salt it's usually smaller, and in an alloy it also counts how the atoms share the space.", "Our own script averages the atoms' charges, and gives any maximum of the density on a bond between two like atoms of a non-metal or metalloid to those atoms.", "The remaining notes are on the crystal's structure and ground state.", "In a wide-gap oxide of Ti, V, Nb, Ta, Mo or W, the gap in r²SCAN is typically 0 to 15% below the measured edge of absorption, by our tests."], "values": {"mean_charges_e": {"Sr": 1.67, "Nb": 2.86, "O": -1.23}, "charges_of_unlike_sites_e": {"O1": -1.27, "O2": -1.23, "O3": -1.21, "O4": -1.21, "O5": -1.22, "O6": -1.27}, "mean_basin_volumes_Å3": {"Sr": 16.5, "Nb": 9.2, "O": 14.1}}, "structure": {"cell": {"a": 7.717, "b": 5.601, "c": 11.046, "beta": 90.32}, "sites": [["Sr", "4e", 0.2499, 0.0352, 0.0391], ["Nb", "4e", 0.0122, 0.5258, 0.144], ["Nb", "4e", 0.4764, 0.0336, 0.3573], ["O", "4e", 0.0336, 0.7187, 0.9743], ["O", "4e", 0.0483, 0.6373, 0.712], ["O", "4e", 0.2486, 0.1408, 0.3711], ["O", "4e", 0.2508, 0.0328, 0.6462], ["O", "4e", 0.4491, 0.6421, 0.7129], ["O", "4e", 0.4668, 0.7195, 0.9743]], "relaxed_in": "r²SCAN", "starting_structure": "a measured one from the Crystallography Open Database"}, "ground_state": {"method": "r²SCAN", "program": "our DFT code", "energy_above_hull_meV_per_atom": 0, "magnetic_order": "none"}, "run_times": {"this_property": ["Our DFT code, r²SCAN single point with Bader charges (36 atoms, 90 k-points): 32 s on 16 vCPUs (Intel Xeon)."]}}